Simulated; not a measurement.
{"film": "amorphous In–Ga–Zn oxide (In:Ga:Zn = 5:1:6)", "defect": "one added H", "method": "Plane-wave PAW DFT in VASP 6.6.1, with the potentials In_d, Ga_d_GW, Zn, O and H, at 450 eV, in a periodic amorphous cell of about 72 metal atoms, made self-consistent at the one k-point (¼, ¼, ¼). Each run begins with a rough one in PBEsol, which in a charged cell gives a BRMIX warning, as it starts from neutral atoms. Every run is a single point at a structure that r²SCAN relaxed in our DFT code, in a cell that a learned potential had quenched. A defect's structure is a minimum from a search about one site. It needn't be the lowest there, nor its charge the stable one. The cell has one defect for about 100 O, and a uniform background cancels any charge. Its O are matched to the perfect film's by the least movement, which also names any vacant site, and a distance from the defect is from the nearest of that site and its H. r²SCAN and LAK are meta-GGAs, and HSE06 is a screened hybrid. A quadrupole coupling, as NMR sees it, is C_Q = eQV_zz/h, where V_zz is the largest principal value in size of the electric field gradient at the nucleus, with the atoms at rest and no spin. η is that tensor's asymmetry, from 0 to 1, and near 1 the sign of C_Q means little. Q is 2.85783 for ²H, −25.58 for ¹⁷O, 772 for ¹¹⁵In, 107 for ⁷¹Ga and 122 for ⁶⁷Zn, in mb (Pyykkö, Mol. Phys. 116, 1328, 2018), the last good to 8%. The cores are frozen, so their polarisation is left out. The atoms described are any H, any hydroxyl's O, the nearest metal to any H on metal and, where electrons are trapped, the nearby metal or pair of metals whose spheres gain most s electrons in r²SCAN. Beside an H, those must also match the metals that hold the electrons in our DFT code. If that leaves no O or no metal, the most changed one is added, which is that within 4 Å whose 1s level the defect moves most, up or down. In, Ga and Zn count as bonded to O within 2.65, 2.35 and 2.5 Å, and to H within 2.45, 2.2 and 2.25, and H to O within 1.3.", "film's_making": "The film is modelled by 7 cubic, periodic and stoichiometric cells of 162 atoms, with no surface and no hydrogen of their own. A learned potential cooled each from a melt, at 10 K/ps from 1,900 to 700 K, at no pressure. 1 more of this film's cells was dropped for beginning to crystallise. r²SCAN relaxed the cells to zero pressure, though a cube keeps a shear stress of about 1 GPa, and aged them: it put a vacancy (neutral, and +2) or a proton at each O, or a hydride beside each metal atom, relaxed, undid that and relaxed again, and kept any form that was over 0.04 eV lower with no O–O or metal–metal bond. A wider search can still find lower ones. A sputtered or ALD film isn't made so, and its structure may differ.", "known_errors": "Against PySCF's r²SCAN with all electrons in 11 small molecules, the gradients at In, Ga and Zn were on average 10 to 12% too small with the usual potentials, and 2 to 4% with semicore ones, which free the next s and p shells. With either they were about 4% too small at O, and 3% too large at H. In four cells of amorphous InGaZnO₄, semicore potentials raised In's by 10%, Ga's by 9% and Zn's by 4%. No value here is corrected for that. In five defects' cells with the usual potentials, a cutoff of 600 eV or four k-points moved an element's in r²SCAN by under 1% on average. No larger cell was tried, and no second code has repeated a film.", "lab_check": "Against seven measured couplings of Zn, Ga and O in crystalline oxides and hydroxides, r²SCAN's median miss was 20%, which misses our bar of 15%, LAK's 20% and HSE06's 18%. r²SCAN's were 20 to 26% too small at three Ga, 43% at the one Zn, and up to 17% too large at three O. With semicore potentials, which we tried afterwards, its median miss was 18%. We found none at In or H, or in a film.", "series": "Quadrupole couplings: added H atoms in amorphous In–Ga–Zn oxide (In:Ga:Zn = 5:1:6)", "cell": {"name": "cell 5, site 123", "atoms_with_no_defect": "In30 Ga6 Zn36 O90", "side_Å": 12.78, "film's_density_g/cm³": 6.14}, "charge": "+1", "hydrogen_is": "a hydroxyl", "atoms_within_4_Å_of_the_defect_or_described_below,_by_their_numbers_in_this_cell,_xyz_in_Å": "H 162: 0.00 0.00 0.00; O 139: 0.50 0.37 0.75; O 86: 1.13 0.36 -2.03; O 123: -2.30 0.48 0.34; In 28: 2.15 1.28 -0.48; In 21: -1.13 1.09 2.02; In 10: 1.91 -1.13 1.49; Ga 32: -2.38 -0.67 -1.11; O 91: 1.63 -2.18 -0.55; O 159: -0.73 2.59 -1.06; O 72: -1.67 -2.34 -0.64; Zn 46: -0.52 1.41 -2.56; Zn 40: 0.01 -3.18 0.21; O 109: 0.34 -2.53 2.06; O 151: -1.97 0.14 -2.68; In 4: 1.49 -1.62 -2.62; O 127: 3.36 0.35 0.94; O 143: 1.99 3.23 0.33; O 92: 0.21 2.31 3.04; O 108: -1.37 -0.13 3.73; O 125: 1.75 -0.42 3.55", "nuclei": [{"nucleus": "²H of atom 162", "is": "a hydroxyl's H", "neighbours_(and_how_many_O_each_metal_has)": "nearest O at 0.969 and 2.35 Å; its O has In at 2.19 Å (5 O), In at 2.19 Å (6 O), In at 2.25 Å (5 O)", "C_Q_MHz": {"r²SCAN": 0.292, "LAK": 0.292, "HSE06": 0.294}, "η": {"r²SCAN": 0.03, "LAK": 0.03, "HSE06": 0.03}}, {"nucleus": "¹⁷O of atom 139", "is": "a hydroxyl's O", "neighbours_(and_how_many_O_each_metal_has)": "In at 2.19 Å (5 O), In at 2.19 Å (6 O), In at 2.25 Å (5 O); H at 0.969 Å", "from_the_defect_Å": 0.97, "in_the_perfect_film": "In at 2.05 Å (5 O), In at 2.07 Å (6 O), In at 2.08 Å (5 O)", "moved_from_there_Å": 0.11, "in_the_perfect_film_in_r²SCAN": {"C_Q_MHz": 5.24, "η": 0.6}, "C_Q_MHz": {"r²SCAN": -5.8, "LAK": -6.15, "HSE06": -5.73}, "η": {"r²SCAN": 0.44, "LAK": 0.37, "HSE06": 0.48}}, {"nucleus": "¹¹⁵In of atom 28", "is": "the most changed metal within 4 Å", "neighbours": "O at 2.08, 2.08, 2.11, 2.12 and 2.25 Å; nearest metal Zn at 3.07 Å", "from_the_defect_Å": 2.55, "in_the_perfect_film": "O at 2.08, 2.10, 2.15, 2.15 and 2.15 Å; nearest metal In at 3.01 Å", "moved_from_there_Å": 0.14, "in_the_perfect_film_in_r²SCAN": {"C_Q_MHz": 245, "η": 0.4}, "C_Q_MHz": {"r²SCAN": 169, "LAK": 166, "HSE06": 178}, "η": {"r²SCAN": 0.82, "LAK": 0.85, "HSE06": 0.84}}], "other_atoms_within_4_Å": {"columns": "the atom (and its neighbours), its distance from the defect in Å, C_Q in MHz in the perfect film in r²SCAN, the same here in r²SCAN, LAK and HSE06, and η here in r²SCAN", "rows": ["O 86 (In2Zn2) 2.35 3.07 3.31 3.12 3.44 0.85", "O 123 (In2Ga, was In3Ga) 2.38 3.50 4.15 3.87 4.38 0.90", "In 21 (5 O) 2.56 207 168 166 178 0.77", "In 10 (6 O) 2.68 -209 -138 -136 -145 0.97", "Ga 32 (4 O) 2.71 22.3 17.1 17.1 18.0 0.90", "O 91 (In2Zn2) 2.77 2.50 2.15 2.01 -2.27 0.92", "O 159 (InZn2) 2.89 4.82 4.62 4.23 4.84 0.53", "O 72 (In2GaZn) 2.94 2.74 2.75 2.61 2.85 0.98", "Zn 46 (4 O) 2.97 18.0 18.7 19.1 19.3 0.31", "Zn 40 (4 O) 3.18 16.0 -18.0 -18.4 -18.6 0.35", "O 109 (In2GaZn) 3.28 1.88 -2.23 -2.09 -2.30 0.44", "O 151 (GaZn2) 3.33 5.28 5.35 4.91 5.54 0.34", "In 4 (5 O) 3.42 -128 -138 -136 -146 0.49", "O 127 (In3Zn) 3.51 3.52 3.69 3.37 3.99 0.11", "O 143 (InGaZn2) 3.81 1.69 1.95 1.83 2.08 0.33", "O 92 (In2Zn) 3.83 2.73 3.41 3.12 3.61 0.65", "O 108 (In3Zn) 3.97 2.18 -2.35 -2.24 -2.44 0.80", "O 125 (In3Zn) 3.98 2.42 2.04 1.87 2.22 0.71"]}, "run_times": ["r²SCAN ground state, with core levels and field gradients, in VASP, 2 runs (162 to 163 atoms): 504 to 633 s each on 16 vCPUs (AMD EPYC, Intel Xeon).", "LAK ground state, with core levels and field gradients, in VASP (163 atoms): 1,244 s on 16 vCPUs (AMD EPYC).", "HSE06 ground state, with core levels and field gradients, in VASP (163 atoms): 2,970 s on 16 vCPUs (Intel Xeon)."]}